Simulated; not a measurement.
{"formula": "Cu3(SeO3)2F2", "space_group": "C2/m", "property": "relaxed structure and formation energy", "method": {"name": "r²SCAN+rVV10", "program": "dft", "known_error": "On layered crystals in our tests, it missed measured formation enthalpies by 0.08 eV per atom and volumes by 1.9% on average. Its competing phases and elements may have used any of our builds. Put on one zero, their energies agreed within 0.13 meV per atom in nine of ten, but about one magnetic run in fifty ended in another state."}, "notes": ["A learned potential took the relaxation's first steps, and DFT finished it. No distortion of lower symmetry was looked for, except any that an order of spins or orbitals brings, so the crystal may be unstable against one.", "The hull is built from a list of measured and predicted phases of these elements, in the same method. Most of those were relaxed by a learned potential and then loosely by DFT, which in a few left the potential's cell as it was.", "In our tests the cohesive energies of 22 transition metals missed by 0.4 eV per atom on average, and a compound carries its elements' errors in proportion.", "A label such as Cu1 counts that element's sites, in the structure's order.", "The formation energy is relative to fcc Cu, trigonal Se, O₂ molecules and F₂ molecules.", "Our list of phases has no other structure of this formula, so none was compared.", "r²SCAN binds monovalent Cu in oxides too weakly against divalent Cu and the metal, by about 0.1 eV for each Cu atom in our test against measurement. So it makes Cu₂O unstable against CuO and Cu, though the real one is stable.", "Its gap is called direct or indirect in the zone of the magnetic cell, which is twice as large as the crystal's primitive cell and folds its bands.", "Without a U, the gap in r²SCAN+rVV10 of a compound with moments on an open d shell can be several times too narrow.", "r²SCAN+rVV10 can choose the wrong magnetic order, or give one to a crystal that really has none."], "caution": "Some of these results are doubtful; see the notes after them.", "structure": {"cell": {"a": 8.665, "b": 6.171, "c": 6.677, "beta": 109.04}, "sites": [["Cu", "2a", 0, 0, 0], ["Cu", "4i", 0.4583, 0, 0.2387], ["Se", "4i", 0.1587, 0, 0.6939], ["O", "4i", 0.3513, 0, 0.8562], ["O", "8j", 0.0674, 0.1916, 0.8134], ["F", "4i", 0.3151, 0, 0.393]], "relaxed_in": "r²SCAN+rVV10", "before_relaxation": {"source": "a calculated one, made by putting other elements into a structure from the Materials Project or the Crystallography Open Database and relaxing it with the learned potential PET-OMat", "space_group": "C2/m", "cell": {"a": 8.785, "b": 6.229, "c": 7.013, "beta": 104.85}, "sites": [["Cu", "2a", 0, 0, 0], ["Cu", "4i", 0.459, 0, 0.2377], ["Se", "4i", 0.1639, 0, 0.6975], ["O", "4i", 0.3482, 0, 0.8516], ["O", "8j", 0.0666, 0.1912, 0.815], ["F", "4i", 0.3159, 0, 0.3942]]}}, "values": {"formation_energy_eV_per_atom": -1.021, "energy_above_hull_meV_per_atom": 61, "cohesive_energy_eV_per_atom": 3.84, "band_gap_eV": 1.42, "gap_is_direct": false, "least_direct_gap_eV": 1.45, "density_g_per_cm3": 4.75, "volume_Å3_per_atom": 12.98, "magnetic_order": "antiferromagnetic", "kind_of_order_is_decided_in_this_method": true, "net_moment_μB_per_formula_unit": 0.0, "dimensions_of_bonding": 2, "is_polar": false, "nearest_neighbours_Å": {"Se–O": 1.67, "Cu–F": 1.85, "Cu–O": 1.93}, "neighbours": {"Cu1": "4 O at 1.94 Å [CuO₄ square, angles 75 to 105°]", "Cu2": "2 F at 1.85 and 2.60 Å and 4 O (2 at 1.93, 1 at 1.95 and 1 at 2.42 Å)", "Se": "3 O (1 at 1.67 and 2 at 1.75 Å) [SeO₃ trigonal pyramid]", "O1": "1 Se at 1.67 Å and 2 Cu at 1.95 and 2.42 Å", "O2": "1 Se at 1.75 Å and 2 Cu at 1.93 and 1.94 Å", "F": "2 Cu at 1.85 and 2.60 Å (95° apart)"}, "shortest_distances_of_other_pairs_Å": {"Cu–Cu": 3.32}, "lowest_mixture_of_other_formulas": [{"formula": "Cu2(SeO3)F2", "space_group": "Pnma", "share_of_atoms": 0.615, "formation_energy_eV_per_atom": -1.238, "structure_is_by_analogy": true}, {"formula": "CuSeO3", "space_group": "Pbca", "share_of_atoms": 0.385, "formation_energy_eV_per_atom": -0.832, "structure_is_from": "the Materials Project"}], "energy_above_that_mixture_meV_per_atom": 61}, "notes_on_the_results": {"notes": ["In a separate calculation of its elastic constants at 0 K, a strain lowered the structure's energy, so it came out mechanically unstable. These values are for it undistorted.", "Through its 4 O, Cu1 shares edges with 2 Se, and corners with 4 Cu (Cu–O–Cu 132°). Through its 4 O and 2 F, Cu2 shares edges with 2 Cu, and corners with 2 Cu (Cu–O–Cu 132°) and 4 Se. Through its 3 O, Se shares an edge with 1 Cu, and corners with 4 Cu.", "The strongest bonds, judged by their lengths, form layers, and the shortest contact between those is Cu–F at 2.60 Å."]}, "run_times": {"relaxation_and_ground_state": ["The learned potential PET-MAD, first guess at the structure, which DFT may not use (13 atoms): 13 s on 4 vCPUs (AMD EPYC).", "r²SCAN+rVV10 single point, 2 runs (13 atoms): 11 s (147 k-points, light settings) and 15 s (48 k-points, spin-polarised) on 4 vCPUs (AMD EPYC).", "r²SCAN+rVV10 single point, 21 runs (spin-polarised): from 8 s (13 atoms, 147 k-points, light settings) to 18 s (26 atoms, 72 k-points, light settings) on 16 vCPUs (AMD EPYC), summing to 4.3 min.", "r²SCAN+rVV10 relaxation, 8 runs (spin-polarised): from 14 s (13 atoms, 245 k-points, 2 steps) to 41 s (13 atoms, 147 k-points, 9 steps) on 16 vCPUs, summing to 3.0 min.", "r²SCAN+rVV10 single point with band energies, 2 runs (26 atoms, 120 k-points, spin-polarised): 21 s (bands at 37 k-points) and 37 s (bands at 74 k-points) on 16 vCPUs (AMD EPYC).", "Together these used 2.2 vCPU-hours."]}}